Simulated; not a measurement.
{"formula": "BaSrGa2Si2", "space_group": "P-3m1", "property": "Bader charges", "method": {"name": "r²SCAN, with Bader's analysis of the density", "program": "our DFT code", "known_error": "In our tests on over 100 crystals, our DFT code's and VASP's mean charges of an element differed by 0.01 e in the median, and by about 0.3 e at most, in perchlorates, where our DFT code's match a calculation with all the electrons."}, "notes": ["A Bader charge is not an oxidation state: in a salt it's usually smaller, and in an alloy it also counts how the atoms share the space.", "Our own script averages the atoms' charges, and gives any maximum of the density on a bond between two like atoms of a non-metal or metalloid to those atoms.", "Electrons between the atoms, as in an electride, count as an atom's unless the density has a maximum there."], "values": {"mean_charges_e": {"Ba": 1.15, "Sr": 1.35, "Ga": -0.41, "Si": -0.84}, "mean_basin_volumes_Å3": {"Ba": 28.6, "Sr": 20.2, "Ga": 23.7, "Si": 27.7}}, "structure": {"cell": {"a": 4.197, "c": 9.944}, "sites": [["Ba", "1a", 0, 0, 0], ["Sr", "1b", 0, 0, 0.5], ["Ga", "2d", "1/3", "2/3", 0.2546], ["Si", "2d", "1/3", "2/3", 0.7343]], "relaxed_in": "r²SCAN", "starting_structure": "a calculated one from the Alexandria database"}, "ground_state": {"method": "r²SCAN", "program": "our DFT code", "energy_above_hull_meV_per_atom": 2, "magnetic_order": "none"}, "run_times": {"this_property": ["Our DFT code, r²SCAN single point with Bader charges (6 atoms, 576 k-points): 13 s on 4 vCPUs (AMD EPYC)."]}}